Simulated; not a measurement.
{"formula": "V5Cr4Ga", "space_group": "P4/mmm", "property": "plasma frequency and Fermi velocity", "method": {"name": "r²SCAN", "program": "The DFT code and BoltzTraP2 26.3.1", "known_error": "In our tests on 28 metals, its plasma frequencies missed the measured ones by 13% in the median and were mostly too high, most of all in the magnets Fe and FeSn, at 1.7 and 2.6 times the measured."}, "notes": ["BoltzTraP2 interpolated the bands from 578 irreducible k-points. The sums over the Fermi surface are at 300 K, without spin–orbit coupling. The plasma frequency is Drude's, unscreened. All electrons are taken to have one mean free path λ, which isn't calculated. Correlations that make electrons heavier are left out.", "These are the figures of the magnetic order that is given, and can change much with that order.", "The remaining notes are on the crystal's structure and ground state.", "r²SCAN puts the magnetic metals Cr, Fe and Co too low in energy beside many of their compounds, so one that has been made can seem unstable, most of all where that element is among its competing phases.", "r²SCAN can give a metal moments that are too large, or that the real one lacks, and can choose the wrong order."], "structure": {"cell": {"a": 2.996, "c": 14.536}, "sites": [["V", "1a", 0, 0, 0], ["V", "2g", 0, 0, 0.1986], ["V", "2g", 0, 0, 0.3919], ["Cr", "2h", 0.5, 0.5, 0.1003], ["Cr", "2h", 0.5, 0.5, 0.3015], ["Ga", "1d", 0.5, 0.5, 0.5]], "relaxed_in": "r²SCAN", "starting_structure": "a calculated one from the Alexandria database"}, "values": {"plasma_frequency_eV": 3.26, "rms_fermi_velocity_1e5_m_per_s": 2.75, "resistivity_times_mean_free_path_1e-16_ohm_m2": 14.6, "lowest_plasma_frequency_eV": 0.93, "highest_plasma_frequency_eV": 3.93, "resistivity_times_mean_free_path_along_best_axis_1e-16_ohm_m2": 10.2, "resistivity_times_mean_free_path_along_worst_axis_1e-16_ohm_m2": 127}, "ground_state": {"method": "r²SCAN", "program": "dft", "energy_above_hull_meV_per_atom": 70, "magnetic_order": "antiferromagnetic"}, "notes_on_the_results": {"notes": ["The plasma frequency is 3.93 eV in the ab plane and 0.93 along c, with a root mean square of 3.26. On their own k-mesh, these sums have 0.70 states per eV and atom at the Fermi level.", "The resistivity times λ is 10.2 × 10⁻¹⁶ Ω m² in the ab plane and 127 along c, with a harmonic mean of 14.6."]}, "run_times": {"this_property": ["r²SCAN single point with band energies, 8 runs (20 atoms, 338 k-points, spin-polarised): from 45 s (bands at 120 k-points) to 2.1 min (bands at 320 k-points) on 16 vCPUs (AMD EPYC), summing to 11 min.", "BoltzTraP2, band interpolation and Boltzmann transport, 4 runs (20 atoms, 36 bands): from 5 s (49 irreducible k-points) to 9 s (578 irreducible k-points) on 4 vCPUs (AMD EPYC), summing to 25 s.", "Together these used 3.0 vCPU-hours."]}}